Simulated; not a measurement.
{"formula": "Ba3Au2Sn3", "space_group": "Cmcm", "property": "Bader charges", "method": {"name": "r²SCAN, with Bader's analysis of the density", "program": "our DFT code", "known_error": "In our tests on over 100 crystals, our DFT code's and VASP's mean charges of an element differed by 0.01 e in the median, and by about 0.3 e at most, in perchlorates, where our DFT code's match a calculation with all the electrons."}, "notes": ["Sites are numbered by element in the order of the structure's list, and are given only where an element's atoms differ by 0.05 e or more.", "A Bader charge is not an oxidation state: in a salt it's usually smaller, and in an alloy it also counts how the atoms share the space.", "Our own script averages the atoms' charges, and gives any maximum of the density on a bond between two like atoms of a non-metal or metalloid to those atoms.", "Electrons between the atoms, as in an electride, count as an atom's unless the density has a maximum there.", "The values leave out spin–orbit coupling."], "structure": {"cell": {"a": 4.731, "b": 12.77, "c": 17.853}, "sites": [["Ba", "4c", 0, 0.0691, 0.25], ["Ba", "8f", 0, 0.3546, 0.0964], ["Au", "8f", 0, 0.3529, 0.623], ["Sn", "4c", 0, 0.7802, 0.25], ["Sn", "8f", 0, 0.0829, 0.0523]], "relaxed_in": "r²SCAN", "starting_structure": "a calculated one from the Alexandria database"}, "values": {"mean_charges_e": {"Ba": 1.29, "Au": -1.05, "Sn": -0.58}, "charges_of_unlike_sites_e": {"Sn1": -0.8, "Sn2": -0.47}, "mean_basin_volumes_Å3": {"Ba": 29.9, "Au": 33.2, "Sn": 37.8}}, "ground_state": {"method": "r²SCAN", "program": "our DFT code", "energy_above_hull_meV_per_atom": 43, "magnetic_order": "none"}, "run_times": {"this_property": ["Our DFT code, r²SCAN single point with Bader charges (16 atoms, 192 k-points): 37 s on 16 vCPUs (Intel Xeon)."]}}